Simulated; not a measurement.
{"subject": "Diffusion of W along the Σ7 (321)[-111] symmetric tilt boundary of Mo (bcc)", "series": ["Solutes and the host's own atoms diffusing along the Σ7 (321)[-111] symmetric tilt boundary of Mo (bcc), in which the moving element changes", "Diffusion of W along grain boundaries of Mo (bcc), in which the boundary changes", "Diffusion of W along the Σ7 (321)[-111] symmetric tilt boundary of metals, in which the host changes"], "method": "Plane-wave PAW r²SCAN, at a cutoff of 450 eV, with no spin–orbit coupling, zero-point energy, tunnelling or entropy. The periodic cell has 150 sites and one defect, 9.3 Å from its images. Its size is fixed, as are the atoms at its second boundary, 12.9 Å away. The perfect crystal's cell has 128 sites, and meshes that are about as dense. A learned potential proposed the defect's forms and the hops between them, some of several atoms at once, within about 4.5 Å of the boundary. An optimiser of ours then relaxed on r²SCAN's forces the forms that might be lowest, and the forms and saddles of the lowest routes, aiming at 0.03 eV/Å, on 4 k-points and with a Gaussian smearing of 0.25 eV. Those runs had no spin. It passed by those of the host's hops that the potential, corrected by the case's DFT results, put about 0.3 eV or more under their route's top. For some lesser hop it found only a path that stays under the route's top, and no saddle. Hops in which atoms pass from site to site in a ring round the cell were left out. Each relaxed hop was traced from end to end, in steps that move no atom by more than about 1 Å, so a short one may have no points but its ends and its top. No frequencies were calculated. Each energy is a single point on 26 k-points, with a search for lower electronic states, extrapolated from a smearing of 0.15 eV. There the program solves a few k-points and interpolates to the rest, and the search's trials take a coarser mesh. The other methods are such single points on r²SCAN's deciding structures, on 26 k-points, scaled to their own volume of Mo: PBEsol (330 eV, lengths × 0.9932) and RPBE (330 eV, lengths × 1.008). Lengths, charges and moments are r²SCAN's. A route is a chain of hops that carries W on without end, at least partly along the named direction, and its migration barrier is its highest point over that defect's lowest form. A guest and its vacancy or extra atom travel together, within about half the cell's width, so routes on which they part are left out. Each activation energy counts from the lowest state in its own cell, so where the boundary binds the mover it can have a higher one than the crystal and still carry more. An activation energy adds the cost of forming that defect from the lowest state of W in the same cell, with the host's atoms taken from or given to the perfect crystal.", "known_errors": "In random cases without a gap, a second search, twice as hard and on another potential, changed the easiest direction's value by 0.03 eV on average (2% of the mean value), and by over 0.1 eV in 4 of 32, and the other direction's by 0.02 eV on average (1% of the mean value), and by over 0.1 eV in 3 of 32. In tests, mostly of metals' grain boundaries, a new search in a cell of about twice the area changed the easiest direction's value by 0.15 eV on average (8% of the mean value), and by over 0.1 eV in 7 of 12, and the other direction's by 0.13 eV on average (6% of the mean value), and by over 0.1 eV in 3 of 11. One ordered boundary or interface at 0 K isn't a real one, which is more disordered and has many routes.", "lab_check": "This sort missed its lab check, of activation energies in metals. Differences between guests in one metal were off by 0.41 eV, or 148% of their measured size. Differences between metals' self-diffusion were off by 0.50 eV, or 54% of their measured size. Most guests' measurements are of the triple product, which includes segregation, and were compared with the route's top over the guest in the perfect crystal. The median of three of our higher-energy boundaries stood for a polycrystal. Each was taken in its easiest direction, though a real polycrystal needs the harder ones too.", "clean_boundary": {"method": "r²SCAN", "crystal": "bcc", "sigma": 7, "disorientation_deg": 38.21, "energy_J_m2": 1.988, "excess_volume_A": 0.24, "work_of_separation_J_m2": 4.53, "roomiest_hole_radius_A": 2.08, "roomiest_hole_radius_in_the_bulk_A": 1.76, "repeat_in_coincidence_cells": 1, "found_by": "A search of 2,444 trials on interatomic potentials, ranked by the learned PET-MAD, varied the grains' slide, the boundary's number of atoms and its repeat, at the crystal's composition. r²SCAN relaxed the lowest candidates, and this is the lowest of those that ended soundly, or the simplest that ties with it."}, "doubts": ["Some of these results are doubtful; see the notes after them."], "in_the_perfect_crystal": [{"defect": "W on a site", "searched": {"PET-MAD": {"starts": 5, "forms": 1}, "r²SCAN": {"forms": 1}}, "forms": [{"form": "A", "W": {"neighbours_A": {"Mo": [2.73, 2.73, 2.73, 2.73, 2.73, 2.73, 2.73, 2.73, 3.15, 3.15, 3.15, 3.15, 3.15, 3.15]}, "next_atom_beyond_those_A": 4.46, "Voronoi_volume_A3": 15.7, "from_the_nearest_Mo_site_A": 0.0, "Bader_charge_e": -0.18}, "over_the_lowest_form_eV": {"r²SCAN": 0.0}}], "lowest_form_over_the_lowest_state_of_W_here_eV": {"r²SCAN": 0.0, "PBEsol": 0.0, "RPBE": 0.0}}, {"defect": "W in place of Mo, with one Mo vacancy", "searched": {"PET-MAD": {"starts": 25, "forms": 6, "paths": 16}, "r²SCAN": {"forms": 6, "paths": 1}}, "forms": [{"form": "A", "W": {"neighbours_A": {"Mo": [2.71, 2.71, 2.71, 2.71, 2.75, 2.75, 2.75, 2.75, 3.14, 3.14, 3.14, 3.14, 3.18]}, "next_atom_beyond_those_A": 4.41, "Voronoi_volume_A3": 15.9, "from_the_nearest_Mo_site_A": 0.03, "Bader_charge_e": -0.25}, "emptiest_Mo_site_before_it_was_emptied": {"neighbours_A": {"Mo": [2.73, 2.73, 2.73, 2.73, 2.73, 2.73, 2.73, 2.73, 3.15, 3.15, 3.15, 3.15, 3.15, 3.15]}, "next_atom_beyond_those_A": 4.46, "Voronoi_volume_A3": 15.6}, "nearest_atom_to_that_site_now_A": 2.71, "W_to_that_A": 3.12, "over_the_lowest_form_eV": {"r²SCAN": 0.0}}, {"form": "B", "W": {"neighbours_A": {"Mo": [2.7, 2.71, 2.71, 2.73, 2.73, 2.73, 2.73, 3.12, 3.13, 3.13, 3.16, 3.16, 3.16]}, "next_atom_beyond_those_A": 4.43, "Voronoi_volume_A3": 17.1, "from_the_nearest_Mo_site_A": 0.02, "Bader_charge_e": -0.12}, "emptiest_Mo_site_before_it_was_emptied": {"neighbours_A": {"Mo": [2.73, 2.73, 2.73, 2.73, 2.73, 2.73, 2.73, 2.73, 3.15, 3.15, 3.15, 3.15, 3.15, 3.15]}, "next_atom_beyond_those_A": 4.46, "Voronoi_volume_A3": 15.6}, "nearest_atom_to_that_site_now_A": 2.7, "W_to_that_A": 2.71, "over_the_lowest_form_eV": {"r²SCAN": 0.05}}], "lowest_form_over_the_lowest_state_of_W_here_eV": {"r²SCAN": 3.06, "PBEsol": 2.97, "RPBE": 2.76}, "main_hops": [{"hop": 1, "between_forms": ["B", "B"], "atoms_that_move_A": [["W", 2.69]], "W_at_the_top": {"neighbours_A": {"Mo": [2.67, 2.67, 2.67, 2.67, 2.67, 2.67]}, "next_atom_beyond_those_A": 3.37, "Voronoi_volume_A3": 19.4, "Bader_charge_e": -0.01}, "top_over_its_two_ends_eV": {"r²SCAN": [1.6, 1.6]}, "top_over_the_lowest_form_eV": {"r²SCAN": 1.65}}], "lowest_route_in_any_direction": {"hops_in_a_repeat": 5, "repeat_A": 2.74, "highest_hop": 1, "migration_barrier_eV": {"r²SCAN": 1.65, "PBEsol": 1.5, "RPBE": 1.45}}}, {"defect": "W as an interstitial, or on a site beside an interstitial Mo atom", "not_calculated": "The learned potential put this defect's forms, and any routes that it found, over 1 eV above another's."}], "at_the_boundary": [{"defect": "W on a site", "searched": {"PET-MAD": {"starts": 26, "forms": 10}, "r²SCAN": {"forms": 9}}, "forms": [{"form": "A", "W": {"height_A": 4.17, "neighbours_A": {"Mo": [2.6, 2.69, 2.71, 2.73, 2.73, 2.73, 2.77, 2.82, 3.05, 3.12, 3.13, 3.15, 3.19, 3.24]}, "next_atom_beyond_those_A": 4.36, "Voronoi_volume_A3": 15.5, "from_the_nearest_Mo_site_A": 0.01, "Bader_charge_e": -0.14}, "over_the_lowest_form_eV": {"r²SCAN": 0.0}}, {"form": "B", "W": {"height_A": 2.89, "neighbours_A": {"Mo": [2.59, 2.66, 2.68, 2.73, 2.73, 2.74, 2.79, 2.9, 3.04, 3.09, 3.11, 3.15, 3.2, 3.34]}, "next_atom_beyond_those_A": 4.35, "Voronoi_volume_A3": 15.6, "from_the_nearest_Mo_site_A": 0.01, "Bader_charge_e": -0.15}, "over_the_lowest_form_eV": {"r²SCAN": 0.03}}, {"form": "C", "W": {"height_A": 2.35, "neighbours_A": {"Mo": [2.66, 2.69, 2.72, 2.73, 2.73, 2.8, 2.82, 3.04, 3.13, 3.15, 3.2, 3.24]}, "next_atom_beyond_those_A": 3.41, "Voronoi_volume_A3": 17.1, "from_the_nearest_Mo_site_A": 0.01, "Bader_charge_e": -0.13}, "over_the_lowest_form_eV": {"r²SCAN": 0.07}}], "lowest_form_over_the_lowest_state_of_W_here_eV": {"r²SCAN": 0.0, "PBEsol": 0.0, "RPBE": 0.0}}, {"defect": "W in place of Mo, with one Mo vacancy", "searched": {"PET-MAD": {"starts": 292, "forms": 273, "paths": 447}, "r²SCAN": {"forms": 56, "paths": 22, "further_tops_looked_at": 12}}, "forms": [{"form": "A", "W": {"height_A": 4.08, "neighbours_A": {"Mo": [2.7, 2.7, 2.73, 2.74, 2.75, 2.77, 2.78, 2.78, 3.03, 3.14, 3.15, 3.16, 3.18, 3.2]}, "next_atom_beyond_those_A": 4.3, "Voronoi_volume_A3": 15.8, "from_the_nearest_Mo_site_A": 0.1, "Bader_charge_e": -0.15}, "emptiest_Mo_site_before_it_was_emptied": {"height_A": 0.54, "neighbours_A": {"Mo": [2.5, 2.57, 2.64, 2.73, 2.73, 2.73, 2.77, 2.94, 3.05, 3.05, 3.09, 3.14]}, "next_atom_beyond_those_A": 3.86, "Voronoi_volume_A3": 15.5}, "nearest_atom_to_that_site_now_A": 2.22, "W_to_that_A": 4.99, "over_the_lowest_form_eV": {"r²SCAN": 0.0}}, {"form": "B", "W": {"height_A": 2.29, "neighbours_A": {"Mo": [2.66, 2.67, 2.72, 2.74, 2.75, 2.81, 2.82, 3.02, 3.12, 3.14, 3.16, 3.2, 3.23]}, "next_atom_beyond_those_A": 3.63, "Voronoi_volume_A3": 16.6, "from_the_nearest_Mo_site_A": 0.05, "Bader_charge_e": -0.18}, "emptiest_Mo_site_before_it_was_emptied": {"height_A": 0.54, "neighbours_A": {"Mo": [2.5, 2.57, 2.64, 2.73, 2.73, 2.73, 2.77, 2.94, 3.05, 3.05, 3.09, 3.14]}, "next_atom_beyond_those_A": 3.86, "Voronoi_volume_A3": 15.5}, "nearest_atom_to_that_site_now_A": 2.21, "W_to_that_A": 3.83, "over_the_lowest_form_eV": {"r²SCAN": 0.04}}, {"form": "C", "W": {"height_A": 0.77, "neighbours_A": {"Mo": [2.66, 2.72, 2.72, 2.74, 2.74, 2.75, 2.8, 2.83, 3.11, 3.12, 3.12, 3.2, 3.24]}, "next_atom_beyond_those_A": 3.89, "Voronoi_volume_A3": 16.2, "from_the_nearest_Mo_site_A": 0.03, "Bader_charge_e": -0.17}, "emptiest_Mo_site_before_it_was_emptied": {"height_A": 0.54, "neighbours_A": {"Mo": [2.5, 2.57, 2.64, 2.73, 2.73, 2.73, 2.77, 2.94, 3.05, 3.05, 3.09, 3.14]}, "next_atom_beyond_those_A": 3.86, "Voronoi_volume_A3": 15.5}, "nearest_atom_to_that_site_now_A": 2.21, "W_to_that_A": 4.82, "over_the_lowest_form_eV": {"r²SCAN": 0.07}}, {"form": "D", "W": {"height_A": 1.72, "neighbours_A": {"Mo": [2.47, 2.58, 2.64, 2.68, 2.73, 2.75, 2.76, 3.02, 3.08, 3.09]}, "next_atom_beyond_those_A": 3.26, "Voronoi_volume_A3": 15.8, "from_the_nearest_Mo_site_A": 0.09, "Bader_charge_e": -0.28}, "emptiest_Mo_site_before_it_was_emptied": {"height_A": 0.54, "neighbours_A": {"Mo": [2.5, 2.57, 2.64, 2.73, 2.73, 2.73, 2.77, 2.94, 3.05, 3.05, 3.09, 3.14]}, "next_atom_beyond_those_A": 3.86, "Voronoi_volume_A3": 15.5}, "nearest_atom_to_that_site_now_A": 2.22, "W_to_that_A": 2.87, "over_the_lowest_form_eV": {"r²SCAN": 0.13}}, {"form": "E", "W": {"height_A": 1.51, "neighbours_A": {"Mo": [2.65, 2.67, 2.7, 2.72, 2.77, 2.8, 2.8]}, "next_atom_beyond_those_A": 3.11, "Voronoi_volume_A3": 18.2, "from_the_nearest_Mo_site_A": 0.28, "Bader_charge_e": -0.1}, "emptiest_Mo_site_before_it_was_emptied": {"height_A": 0.54, "neighbours_A": {"Mo": [2.5, 2.57, 2.64, 2.73, 2.73, 2.73, 2.77, 2.94, 3.05, 3.05, 3.09, 3.14]}, "next_atom_beyond_those_A": 3.86, "Voronoi_volume_A3": 15.5}, "nearest_atom_to_that_site_now_A": 2.23, "W_to_that_A": 2.23, "over_the_lowest_form_eV": {"r²SCAN": 0.15}}, {"form": "F", "W": {"height_A": 1.79, "neighbours_A": {"Mo": [2.51, 2.54, 2.67, 2.7, 2.72, 2.74, 2.79, 2.94, 3.02, 3.07, 3.25]}, "next_atom_beyond_those_A": 3.69, "Voronoi_volume_A3": 16.1, "from_the_nearest_Mo_site_A": 0.09, "Bader_charge_e": -0.27}, "emptiest_Mo_site_before_it_was_emptied": {"height_A": 1.78, "neighbours_A": {"Mo": [2.5, 2.59, 2.65, 2.7, 2.73, 2.73, 2.76, 2.94, 3.05, 3.05, 3.1, 3.24]}, "next_atom_beyond_those_A": 3.7, "Voronoi_volume_A3": 15.7}, "nearest_atom_to_that_site_now_A": 2.2, "W_to_that_A": 2.65, "over_the_lowest_form_eV": {"r²SCAN": 0.27}}, {"form": "G", "W": {"height_A": 1.83, "neighbours_A": {"Mo": [2.48, 2.56, 2.62, 2.65, 2.71, 2.74, 2.92, 2.95, 3.04, 3.08, 3.19]}, "next_atom_beyond_those_A": 3.81, "Voronoi_volume_A3": 16.4, "from_the_nearest_Mo_site_A": 0.09, "Bader_charge_e": -0.19}, "emptiest_Mo_site_before_it_was_emptied": {"height_A": 1.78, "neighbours_A": {"Mo": [2.5, 2.59, 2.65, 2.7, 2.73, 2.73, 2.76, 2.94, 3.05, 3.05, 3.1, 3.24]}, "next_atom_beyond_those_A": 3.7, "Voronoi_volume_A3": 15.7}, "nearest_atom_to_that_site_now_A": 2.22, "W_to_that_A": 2.72, "over_the_lowest_form_eV": {"r²SCAN": 0.33}}, {"form": "H", "W": {"height_A": 2.28, "neighbours_A": {"Mo": [2.65, 2.7, 2.71, 2.74, 2.83, 2.88, 2.89, 3.03, 3.07, 3.1, 3.25, 3.26, 3.47]}, "next_atom_beyond_those_A": 4.08, "Voronoi_volume_A3": 18.2, "from_the_nearest_Mo_site_A": 0.16, "Bader_charge_e": -0.14}, "emptiest_Mo_site_before_it_was_emptied": {"height_A": 0.75, "neighbours_A": {"Mo": [2.69, 2.73, 2.73, 2.76, 2.76, 2.77, 2.79, 2.81, 3.14, 3.14, 3.14, 3.21, 3.24]}, "next_atom_beyond_those_A": 3.9, "Voronoi_volume_A3": 16.4}, "nearest_atom_to_that_site_now_A": 2.53, "W_to_that_A": 2.53, "over_the_lowest_form_eV": {"r²SCAN": 1.11}}, {"form": "I", "W": {"height_A": 0.77, "neighbours_A": {"Mo": [2.68, 2.75, 2.76, 2.78, 2.81, 2.82, 2.82, 3.1, 3.12, 3.14, 3.15, 3.32]}, "next_atom_beyond_those_A": 3.88, "Voronoi_volume_A3": 18.8, "from_the_nearest_Mo_site_A": 0.09, "Bader_charge_e": -0.09}, "emptiest_Mo_site_before_it_was_emptied": {"height_A": 2.34, "neighbours_A": {"Mo": [2.65, 2.69, 2.72, 2.73, 2.73, 2.81, 2.83, 3.05, 3.14, 3.15, 3.2, 3.25]}, "next_atom_beyond_those_A": 3.42, "Voronoi_volume_A3": 17.1}, "nearest_atom_to_that_site_now_A": 2.44, "W_to_that_A": 2.6, "over_the_lowest_form_eV": {"r²SCAN": 1.35}}], "main_hops": [{"hop": 1, "between_forms": ["one that isn't listed", "E"], "atoms_that_move_A": [["Mo", 2.67]], "Mo_at_the_top": {"height_A": 0.05, "neighbours_A": {"Mo": [2.44, 2.58, 2.74, 2.76, 2.93], "W": [2.55]}, "next_atom_beyond_those_A": 3.14, "Voronoi_volume_A3": 18.6, "Bader_charge_e": 0.07}, "top_over_the_lowest_form_eV": {"r²SCAN": 1.51}}, {"hop": 2, "between_forms": ["one that isn't listed", "G"], "atoms_that_move_A": [["Mo", 2.72]], "Mo_at_the_top": {"height_A": 1.61, "neighbours_A": {"Mo": [2.52, 2.55, 2.67, 2.71, 2.81, 2.9, 3.03], "W": [2.7]}, "next_atom_beyond_those_A": 3.29, "Voronoi_volume_A3": 18.2, "Bader_charge_e": 0.04}, "top_over_the_lowest_form_eV": {"r²SCAN": 1.51}}, {"hop": 3, "between_forms": ["F", "G"], "atoms_that_move_A": [["W", 2.64]], "W_at_the_top": {"height_A": 1.75, "neighbours_A": {"Mo": [2.42, 2.53, 2.57, 2.69, 2.76, 2.9]}, "next_atom_beyond_those_A": 3.15, "Voronoi_volume_A3": 18.3, "Bader_charge_e": -0.13}, "top_over_its_two_ends_eV": {"r²SCAN": [1.3, 1.24]}, "top_over_the_lowest_form_eV": {"r²SCAN": 1.57}}, {"hop": 4, "between_forms": ["D", "E"], "atoms_that_move_A": [["Mo", 2.52]], "Mo_at_the_top": {"height_A": 0.61, "neighbours_A": {"W": [2.43], "Mo": [2.45, 2.58, 2.61, 2.74]}, "next_atom_beyond_those_A": 3.09, "Voronoi_volume_A3": 18.2, "Bader_charge_e": -0.1}, "top_over_its_two_ends_eV": {"r²SCAN": [1.45, 1.44]}, "top_over_the_lowest_form_eV": {"r²SCAN": 1.59}}, {"hop": 5, "between_forms": ["one that isn't listed", "one that isn't listed"], "atoms_that_move_A": [["Mo", 2.5]], "Mo_at_the_top": {"height_A": 1.34, "neighbours_A": {"Mo": [2.63, 2.63, 2.76, 2.84, 2.85, 2.89, 3.05]}, "next_atom_beyond_those_A": 3.33, "Voronoi_volume_A3": 20.3, "Bader_charge_e": 0.07}, "top_over_the_lowest_form_eV": {"r²SCAN": 1.79}}, {"hop": 6, "between_forms": ["one that isn't listed", "one that isn't listed"], "atoms_that_move_A": [["Mo", 2.7]], "Mo_at_the_top": {"height_A": 0.68, "neighbours_A": {"Mo": [2.6, 2.63, 2.66, 2.73, 2.91, 2.98, 3.03, 3.09]}, "next_atom_beyond_those_A": 3.28, "Voronoi_volume_A3": 19.7, "Bader_charge_e": 0.06}, "top_over_the_lowest_form_eV": {"r²SCAN": 1.8}}, {"hop": 7, "between_forms": ["one that isn't listed", "H"], "atoms_that_move_A": [["Mo", 2.71]], "Mo_at_the_top": {"height_A": 0.68, "neighbours_A": {"Mo": [2.59, 2.64, 2.66, 2.72, 2.92, 2.98, 3.09], "W": [3.03]}, "next_atom_beyond_those_A": 3.3, "Voronoi_volume_A3": 19.6, "Bader_charge_e": 0.08}, "top_over_the_lowest_form_eV": {"r²SCAN": 1.82}}, {"hop": 8, "between_forms": ["H", "I"], "atoms_that_move_A": [["W", 2.45]], "W_at_the_top": {"height_A": 1.37, "neighbours_A": {"Mo": [2.63, 2.67, 2.75, 2.86, 2.86, 2.86, 2.96]}, "next_atom_beyond_those_A": 3.36, "Voronoi_volume_A3": 20.2, "Bader_charge_e": -0.08}, "top_over_its_two_ends_eV": {"r²SCAN": [0.76, 0.52]}, "top_over_the_lowest_form_eV": {"r²SCAN": 1.87}}], "lowest_route_along_[-111]": {"hops_in_a_repeat": 5, "repeat_A": {"[-111]": 2.73, "[1-45]": 0.0}, "highest_hop": 4, "migration_barrier_eV": {"r²SCAN": 1.59, "PBEsol": 1.57, "RPBE": 1.49}}, "lowest_route_along_[1-45]": {"hops_in_a_repeat": 20, "repeat_A": {"[-111]": 1.82, "[1-45]": 6.81}, "highest_hop": 8, "migration_barrier_eV": {"r²SCAN": 1.87, "PBEsol": 1.78, "RPBE": 1.65}}}, {"defect": "W as an interstitial, or on a site beside an interstitial Mo atom", "searched": {"PET-MAD": {"starts": 221, "forms": 76, "paths": 938}, "r²SCAN": {"forms": 42, "paths": 24, "further_tops_looked_at": 6}}, "forms": [{"form": "A", "W": {"height_A": 3.75, "neighbours_A": {"Mo": [2.69, 2.71, 2.71, 2.72, 2.73, 2.73, 2.81, 2.91, 2.93, 3.09, 3.1, 3.11, 3.17, 3.18]}, "next_atom_beyond_those_A": 4.33, "Voronoi_volume_A3": 15.7, "from_the_nearest_Mo_site_A": 0.12, "Bader_charge_e": -0.13}, "Mo_atom_farthest_off_a_site": {"height_A": 0.61, "neighbours_A": {"Mo": [2.29, 2.42, 2.51, 2.66, 2.68, 2.71, 2.83]}, "next_atom_beyond_those_A": 2.97, "Voronoi_volume_A3": 14.8, "from_the_nearest_Mo_site_A": 1.64}, "W_to_that_A": 4.78, "host_atoms_well_off_their_sites": 1, "over_the_lowest_form_eV": {"r²SCAN": 0.0}}, {"form": "B", "W": {"height_A": 3.35, "neighbours_A": {"Mo": [2.58, 2.66, 2.72, 2.72, 2.74, 2.75, 2.8, 2.8, 3.1, 3.11, 3.11, 3.14, 3.18, 3.21]}, "next_atom_beyond_those_A": 4.36, "Voronoi_volume_A3": 15.5, "from_the_nearest_Mo_site_A": 0.07, "Bader_charge_e": -0.13}, "Mo_atom_farthest_off_a_site": {"height_A": 0.61, "neighbours_A": {"Mo": [2.29, 2.41, 2.51, 2.66, 2.67, 2.71, 2.84]}, "next_atom_beyond_those_A": 2.97, "Voronoi_volume_A3": 14.8, "from_the_nearest_Mo_site_A": 1.63}, "W_to_that_A": 5.09, "host_atoms_well_off_their_sites": 1, "over_the_lowest_form_eV": {"r²SCAN": 0.02}}, {"form": "C", "W": {"height_A": 0.59, "neighbours_A": {"Mo": [2.57, 2.6, 2.64, 2.67, 2.7, 2.74, 2.74, 2.97, 2.98, 3.09, 3.1, 3.12, 3.17]}, "next_atom_beyond_those_A": 4.21, "Voronoi_volume_A3": 15.3, "from_the_nearest_Mo_site_A": 0.12, "Bader_charge_e": -0.18}, "Mo_atom_farthest_off_a_site": {"height_A": 0.61, "neighbours_A": {"Mo": [2.29, 2.42, 2.51, 2.67, 2.71, 2.85], "W": [2.67]}, "next_atom_beyond_those_A": 2.98, "Voronoi_volume_A3": 14.8, "from_the_nearest_Mo_site_A": 1.64}, "W_to_that_A": 2.67, "host_atoms_well_off_their_sites": 1, "over_the_lowest_form_eV": {"r²SCAN": 0.06}}, {"form": "D", "W": {"height_A": 0.76, "neighbours_A": {"Mo": [2.72, 2.72, 2.77, 2.81, 2.83, 2.84, 2.85, 2.88, 3.09, 3.14, 3.17, 3.18, 3.27, 3.45]}, "next_atom_beyond_those_A": 3.94, "Voronoi_volume_A3": 17.1, "from_the_nearest_Mo_site_A": 0.08, "Bader_charge_e": -0.09}, "Mo_atom_farthest_off_a_site": {"height_A": 0.61, "neighbours_A": {"Mo": [2.28, 2.41, 2.52, 2.66, 2.68, 2.72, 2.85]}, "next_atom_beyond_those_A": 2.96, "Voronoi_volume_A3": 14.8, "from_the_nearest_Mo_site_A": 1.64}, "W_to_that_A": 3.09, "host_atoms_well_off_their_sites": 1, "over_the_lowest_form_eV": {"r²SCAN": 0.07}}, {"form": "E", "W": {"height_A": 0.61, "neighbours_A": {"Mo": [2.32, 2.44, 2.52, 2.67, 2.67, 2.7, 2.81, 2.97]}, "next_atom_beyond_those_A": 3.09, "Voronoi_volume_A3": 14.9, "from_the_nearest_Mo_site_A": 1.64, "Bader_charge_e": -0.33}, "over_the_lowest_form_eV": {"r²SCAN": 0.31}}], "main_hops": [{"hop": 1, "between_forms": ["E", "E"], "atoms_that_move_A": [["W", 2.73]], "W_at_the_top": {"height_A": 0.54, "neighbours_A": {"Mo": [2.4, 2.44, 2.49, 2.57, 2.58, 2.62]}, "next_atom_beyond_those_A": 2.97, "Voronoi_volume_A3": 15.2, "Bader_charge_e": -0.3}, "top_over_its_two_ends_eV": {"r²SCAN": [0.6, 0.6]}, "top_over_the_lowest_form_eV": {"r²SCAN": 0.91}}, {"hop": 2, "between_forms": ["one that isn't listed", "one that isn't listed"], "atoms_that_move_A": [["W", 1.84], ["Mo", 1.81], ["Mo", 1.24]], "W_at_the_top": {"height_A": 1.36, "neighbours_A": {"Mo": [2.58, 2.6, 2.64, 2.77, 2.78, 2.79, 2.8]}, "next_atom_beyond_those_A": 3.14, "Voronoi_volume_A3": 17.3, "Bader_charge_e": -0.1}, "top_over_the_lowest_form_eV": {"r²SCAN": 2.96}}, {"hop": 3, "between_forms": ["D", "C"], "atoms_that_move_A": [["Mo", 3.13], ["W", 2.8], ["Mo", 2.57]], "W_at_the_top": {"height_A": 0.18, "neighbours_A": {"Mo": [2.49, 2.62, 2.64, 2.72, 2.73, 2.93, 2.98, 3.11, 3.16, 3.23, 3.26]}, "next_atom_beyond_those_A": 3.6, "Voronoi_volume_A3": 17.4, "Bader_charge_e": -0.03}, "top_over_its_two_ends_eV": {"r²SCAN": [2.9, 2.9]}, "top_over_the_lowest_form_eV": {"r²SCAN": 2.96}}], "lowest_route_along_[-111]": {"hops_in_a_repeat": 1, "repeat_A": {"[-111]": 2.73, "[1-45]": 0.0}, "highest_hop": 1, "migration_barrier_eV": {"r²SCAN": 0.91, "PBEsol": 0.91, "RPBE": 0.85}}, "lowest_route_along_[1-45]": {"hops_in_a_repeat": 13, "repeat_A": {"[-111]": 1.82, "[1-45]": 6.81}, "highest_hop": 3, "migration_barrier_eV": {"r²SCAN": 2.96, "PBEsol": 2.89, "RPBE": 2.72}}}], "result": {"in the perfect crystal": {"carried_in_r²SCAN_by": "W in place of Mo, with one Mo vacancy", "activation_energy_eV": {"r²SCAN": 4.71, "PBEsol": 4.47, "RPBE": 4.21}}, "along [-111]": {"carried_in_r²SCAN_by": "W as an interstitial, or on a site beside an interstitial Mo atom", "activation_energy_eV": {"r²SCAN": 2.62, "PBEsol": 2.59, "RPBE": 2.44}}, "along [1-45]": {"carried_in_r²SCAN_by": "W in place of Mo, with one Mo vacancy", "activation_energy_eV": {"r²SCAN": 3.5, "PBEsol": 3.37, "RPBE": 3.15}}, "segregation_energy_eV_negative_if_bound": {"r²SCAN": 0.03, "PBEsol": 0.02, "RPBE": 0.02}, "easiest_top_over_the_lowest_state_in_the_perfect_crystal_eV": {"r²SCAN": 2.64, "PBEsol": 2.62, "RPBE": 2.47}, "easiest_direction_less_the_perfect_crystal_eV": {"r²SCAN": -2.09, "PBEsol": -1.88, "RPBE": -1.77}, "agreement": "The methods agree on the sign. In r²SCAN, PBEsol and RPBE the activation energy is lower along the boundary. They span 0.32 eV, or 15% of the largest.", "with_the_segregation_energy_counted": {"about": "That difference plus the segregation energy is the change in the activation energy of the flux of W, while it's dilute and in equilibrium with the perfect crystal. A strongly bound one soon fills its sites, and then gains less.", "easiest_direction_less_the_perfect_crystal_eV": {"r²SCAN": -2.07, "PBEsol": -1.86, "RPBE": -1.74}, "agreement": "The methods agree on the sign. In r²SCAN, PBEsol and RPBE that flux has a lower activation energy along the boundary. They span 0.33 eV, or 16% of the largest."}, "log10_rates": {"about": "The common logarithm of (kT/h) exp(−E/kT), per second, with that activation energy as E. The prefactor is assumed, and entropies and correlation are left out, so it may be off by a few powers of ten.", "at_100_C": {"easiest direction": {"r²SCAN": -22.5, "PBEsol": -22.1, "RPBE": -20.1, "spread": 2.4}, "perfect crystal": {"r²SCAN": -50.7, "PBEsol": -47.5, "RPBE": -44.0, "spread": 6.7}}, "at_400_C": {"easiest direction": {"r²SCAN": -6.5, "PBEsol": -6.2, "RPBE": -5.1, "spread": 1.4}, "perfect crystal": {"r²SCAN": -22.1, "PBEsol": -20.3, "RPBE": -18.4, "spread": 3.7}}}}, "structures": {"of": "W as an interstitial, or on a site beside an interstitial Mo atom, at the boundary, relaxed in r²SCAN", "cell_A": [[7.2764, 6.8065, 0.0], [-6.3669, 6.8065, 0.0], [0.0, 0.0, 25.7458]], "boundary_at_z_A": 12.87, "symbols": "Mo Mo Mo Mo Mo Mo Mo Mo Mo Mo Mo Mo Mo Mo Mo Mo Mo Mo Mo Mo Mo Mo Mo Mo Mo Mo Mo Mo Mo Mo Mo Mo Mo Mo Mo Mo Mo Mo Mo Mo Mo Mo Mo Mo Mo Mo Mo Mo Mo Mo Mo Mo Mo Mo Mo Mo Mo Mo Mo Mo Mo Mo Mo Mo Mo Mo Mo Mo Mo Mo Mo Mo Mo Mo Mo Mo Mo Mo Mo Mo Mo Mo Mo Mo Mo Mo Mo Mo Mo Mo Mo Mo Mo Mo Mo Mo Mo Mo Mo Mo Mo Mo Mo Mo Mo Mo Mo Mo Mo Mo Mo Mo Mo Mo Mo Mo Mo Mo Mo Mo Mo Mo Mo Mo Mo Mo Mo Mo Mo Mo Mo Mo Mo Mo Mo Mo Mo Mo Mo Mo Mo Mo Mo Mo Mo Mo Mo Mo Mo Mo W", "lowest_form_A": [[-1.8, 7.96, 0.54], [-2.78, 10.48, 0.94], [-3.6, 8.12, 23.96], [-3.68, 12.5, 25.0], [1.83, 1.16, 0.54], [0.86, 3.67, 0.94], [0.04, 1.31, 23.96], [-0.04, 5.7, 25.0], [0.92, 7.96, 0.54], [-0.05, 10.48, 0.94], [-0.87, 8.12, 23.96], [-0.95, 12.5, 25.0], [3.65, 7.96, 0.54], [2.68, 10.48, 0.94], [1.86, 8.12, 23.96], [1.78, 12.5, 25.0], [6.38, 7.96, 0.54], [5.41, 10.48, 0.94], [4.58, 8.12, 23.96], [4.51, 12.5, 25.0], [-3.64, 12.81, 2.02], [-3.65, 8.51, 2.87], [-1.82, 10.89, 3.61], [-2.74, 13.33, 4.51], [-2.74, 8.97, 5.34], [-3.64, 11.39, 6.15], [-3.65, 7.03, 7.0], [-1.83, 9.47, 7.88], [-2.72, 11.87, 8.67], [-2.74, 7.55, 9.52], [-3.59, 9.91, 10.5], [-1.85, 12.35, 11.08], [-1.75, 7.94, 12.14], [-3.69, 12.45, 13.4], [-2.73, 9.94, 13.84], [-1.83, 7.64, 14.96], [-1.84, 11.9, 15.79], [-3.66, 9.53, 16.55], [-2.74, 7.1, 17.46], [-2.73, 11.45, 18.28], [-1.83, 9.04, 19.09], [-1.83, 13.39, 19.96], [-3.64, 10.97, 20.82], [-2.73, 8.56, 21.59], [-2.74, 12.9, 22.46], [-1.83, 10.53, 23.43], [-0.01, 6.01, 2.02], [-0.01, 1.7, 2.87], [1.82, 4.09, 3.61], [0.89, 6.52, 4.5], [0.9, 2.16, 5.32], [0.0, 4.58, 6.14], [-0.0, 0.22, 7.0], [1.84, 2.65, 7.84], [0.93, 5.07, 8.64], [0.93, 0.71, 9.52], [0.13, 3.09, 10.33], [1.8, 5.55, 11.05], [1.87, 1.13, 12.1], [-0.04, 5.63, 13.43], [0.92, 3.11, 13.88], [1.8, 0.8, 14.96], [1.8, 5.1, 15.79], [-1.92, 3.08, 14.46], [0.91, 0.28, 17.47], [0.91, 4.65, 18.29], [1.82, 2.23, 19.11], [1.81, 6.59, 19.96], [0.0, 4.16, 20.83], [0.91, 1.76, 21.6], [0.9, 6.1, 22.46], [1.81, 3.72, 23.43], [-0.92, 12.81, 2.03], [-0.92, 8.51, 2.88], [0.9, 10.89, 3.61], [-0.02, 13.33, 4.5], [-0.02, 8.97, 5.34], [-0.91, 11.39, 6.16], [-0.91, 7.04, 7.0], [0.89, 9.46, 7.88], [0.01, 11.86, 8.67], [0.01, 7.56, 9.52], [-0.9, 9.92, 10.52], [0.9, 12.33, 11.08], [1.0, 7.95, 12.12], [-0.94, 12.46, 13.41], [0.02, 9.95, 13.84], [0.88, 7.61, 14.92], [0.9, 11.91, 15.79], [-0.94, 9.53, 16.54], [0.0, 7.1, 17.45], [-0.0, 11.45, 18.28], [0.89, 9.03, 19.1], [0.9, 13.4, 19.96], [-0.91, 10.97, 20.82], [-0.01, 8.56, 21.59], [-0.01, 12.9, 22.46], [0.9, 10.53, 23.43], [1.81, 12.81, 2.02], [1.8, 8.5, 2.88], [3.64, 10.89, 3.6], [2.71, 13.33, 4.5], [2.71, 8.96, 5.34], [1.81, 11.39, 6.15], [1.81, 7.03, 7.0], [3.62, 9.45, 7.81], [2.72, 11.88, 8.64], [2.73, 7.52, 9.52], [1.82, 9.92, 10.48], [3.63, 12.34, 11.06], [3.72, 7.98, 12.11], [1.8, 12.48, 13.42], [2.72, 9.96, 13.89], [3.59, 7.57, 14.96], [3.6, 11.94, 15.86], [1.77, 9.52, 16.55], [2.71, 7.07, 17.45], [2.71, 11.46, 18.31], [3.61, 9.03, 19.13], [3.63, 13.4, 19.96], [1.81, 10.97, 20.83], [2.72, 8.56, 21.59], [2.72, 12.9, 22.46], [3.63, 10.53, 23.43], [4.54, 12.81, 2.03], [4.53, 8.5, 2.88], [6.37, 10.89, 3.61], [5.44, 13.33, 4.5], [5.44, 8.96, 5.32], [4.54, 11.39, 6.14], [4.54, 7.01, 7.0], [6.39, 9.44, 7.82], [5.46, 11.9, 8.59], [5.48, 7.5, 9.5], [4.5, 9.89, 10.18], [6.38, 12.46, 10.96], [6.44, 7.92, 12.07], [4.5, 12.57, 13.46], [5.59, 10.46, 12.26], [6.35, 7.53, 15.0], [6.37, 11.96, 15.85], [4.49, 9.49, 16.7], [5.45, 7.06, 17.46], [5.46, 11.46, 18.32], [6.36, 9.03, 19.13], [6.36, 13.4, 19.96], [4.55, 10.98, 20.83], [5.45, 8.56, 21.6], [5.45, 12.9, 22.46], [6.36, 10.53, 23.43], [0.02, 2.7, 16.62]], "top_of_the_easiest_route_A": [[-1.8, 7.96, 0.54], [-2.78, 10.48, 0.94], [-3.6, 8.12, 23.96], [-3.68, 12.5, 25.0], [1.83, 1.16, 0.54], [0.86, 3.67, 0.94], [0.04, 1.31, 23.96], [-0.04, 5.7, 25.0], [0.92, 7.96, 0.54], [-0.05, 10.48, 0.94], [-0.87, 8.12, 23.96], [-0.95, 12.5, 25.0], [3.65, 7.96, 0.54], [2.68, 10.48, 0.94], [1.86, 8.12, 23.96], [1.78, 12.5, 25.0], [6.38, 7.96, 0.54], [5.41, 10.48, 0.94], [4.58, 8.12, 23.96], [4.51, 12.5, 25.0], [-3.66, 12.82, 2.02], [-3.66, 8.5, 2.87], [-1.84, 10.89, 3.6], [-2.77, 13.33, 4.5], [-2.76, 8.96, 5.32], [-3.66, 11.4, 6.12], [-3.67, 7.01, 7.0], [-1.81, 9.44, 7.8], [-2.74, 11.92, 8.59], [-2.75, 7.47, 9.49], [-3.61, 9.88, 10.02], [-1.91, 12.32, 11.06], [-1.91, 7.98, 12.12], [-3.63, 12.57, 13.5], [-2.5, 9.96, 14.23], [-1.76, 7.55, 14.97], [-1.79, 11.95, 15.86], [-3.62, 9.51, 16.63], [-2.71, 7.09, 17.46], [-2.71, 11.46, 18.31], [-1.8, 9.04, 19.12], [-1.81, 13.4, 19.96], [-3.62, 10.98, 20.84], [-2.72, 8.56, 21.6], [-2.73, 12.9, 22.46], [-1.82, 10.53, 23.43], [-0.02, 6.01, 2.03], [-0.03, 1.7, 2.88], [1.8, 4.09, 3.6], [0.87, 6.53, 4.5], [0.86, 2.15, 5.32], [-0.04, 4.58, 6.14], [-0.04, 0.2, 7.01], [1.75, 2.63, 7.76], [0.87, 5.07, 8.6], [0.87, 0.7, 9.52], [0.0, 3.12, 10.5], [1.76, 5.67, 10.95], [1.77, 1.01, 12.05], [0.03, 5.6, 13.38], [0.8, 3.11, 14.22], [1.84, 0.77, 14.95], [1.83, 5.13, 15.86], [-0.02, 2.71, 16.63], [0.93, 0.28, 17.45], [0.92, 4.66, 18.31], [1.83, 2.23, 19.12], [1.83, 6.6, 19.96], [0.01, 4.17, 20.83], [0.91, 1.76, 21.6], [0.91, 6.1, 22.46], [1.81, 3.72, 23.43], [-0.93, 12.81, 2.02], [-0.93, 8.5, 2.87], [0.89, 10.89, 3.61], [-0.04, 13.33, 4.51], [-0.03, 8.97, 5.32], [-0.93, 11.39, 6.14], [-0.94, 7.02, 7.0], [0.87, 9.46, 7.88], [-0.03, 11.86, 8.67], [-0.06, 7.56, 9.52], [-0.95, 9.9, 10.47], [0.82, 12.31, 11.08], [0.89, 7.95, 12.14], [-0.96, 12.46, 13.42], [0.1, 9.93, 13.88], [0.92, 7.6, 14.96], [0.92, 11.91, 15.8], [-0.87, 9.52, 16.63], [0.02, 7.09, 17.47], [0.03, 11.46, 18.3], [0.93, 9.04, 19.12], [0.92, 13.4, 19.96], [-0.89, 10.98, 20.83], [0.01, 8.57, 21.6], [0.0, 12.9, 22.46], [0.9, 10.53, 23.43], [1.8, 12.81, 2.03], [1.8, 8.51, 2.88], [3.62, 10.89, 3.62], [2.69, 13.32, 4.51], [2.69, 8.97, 5.34], [1.79, 11.38, 6.16], [1.78, 7.04, 7.0], [3.6, 9.46, 7.9], [2.69, 11.85, 8.68], [2.7, 7.58, 9.52], [1.78, 9.91, 10.52], [3.58, 12.29, 11.07], [3.65, 7.95, 12.11], [1.78, 12.44, 13.42], [2.76, 9.94, 13.84], [3.66, 7.63, 14.96], [3.65, 11.92, 15.78], [1.83, 9.53, 16.56], [2.75, 7.11, 17.47], [2.75, 11.46, 18.28], [3.64, 9.04, 19.1], [3.65, 13.4, 19.96], [1.83, 10.98, 20.82], [2.74, 8.57, 21.6], [2.73, 12.9, 22.46], [3.63, 10.53, 23.43], [4.53, 12.81, 2.03], [4.52, 8.51, 2.88], [6.35, 10.89, 3.61], [5.42, 13.33, 4.5], [5.42, 8.96, 5.34], [4.51, 11.38, 6.17], [4.52, 7.04, 7.01], [6.32, 9.46, 7.89], [5.43, 11.85, 8.67], [5.43, 7.53, 9.55], [4.54, 9.91, 10.53], [6.31, 12.36, 11.05], [6.34, 7.9, 12.13], [4.55, 12.46, 13.39], [5.41, 9.94, 13.88], [6.37, 7.58, 14.96], [6.37, 11.94, 15.82], [4.54, 9.54, 16.55], [5.48, 7.09, 17.46], [5.47, 11.46, 18.29], [6.37, 9.04, 19.11], [6.38, 13.4, 19.96], [4.56, 10.98, 20.82], [5.46, 8.57, 21.59], [5.46, 12.9, 22.46], [6.36, 10.53, 23.43], [2.3, 3.52, 12.33]]}, "notes_on_the_results": {"doubts": ["For W as an interstitial, or on a site beside an interstitial Mo atom, at the boundary: in this narrow cell it can travel through its periodic image, by a closed row of displaced atoms or by leaving a part of itself behind, which is no lone defect's route. Such forms, and the hops whose proposed paths do so, were set aside. ", "For W as an interstitial, or on a site beside an interstitial Mo atom, at the boundary: its highest hop along [1-45] moves 3 atoms at once, by 8.5 Å in all, in a cell only 9.3 Å wide, so its barrier may depend on that width."]}, "run_times": ["search for forms and paths on the learned potential PET-MAD, 44 runs (127 to 151 atoms): 2 to 3,818 s each on 8 vCPUs (AMD EPYC, AMD EPYC 9755, Intel Xeon).", "search for forms and paths on the learned potential PET-MAD, 5 runs (149 to 151 atoms): 41 to 3,296 s each on 16 vCPUs (AMD EPYC 9755, Intel Xeon).", "force constants on the learned potential PET-MAD, from which DFT's optimiser starts, 52 runs (149 to 151 atoms): 32 to 325 s each on 8 vCPUs (AMD EPYC, AMD EPYC 9755, Intel Xeon).", "r²SCAN relaxations of forms, paths and saddles in the DFT code, 59 runs (149 to 151 atoms): 13 to 319 s each on one H100.", "r²SCAN single point, with a search for lower electronic states, in the DFT code, 32 runs (127 to 151 atoms): 32 to 54 s each on one H100.", "PBEsol stresses of the perfect crystal, for its lattice, in the DFT code (1 atoms): 5 s on 16 vCPUs (AMD EPYC).", "PBEsol single point, with a search for lower electronic states, in the DFT code, 18 runs (127 to 151 atoms): 21 to 31 s each on one H100.", "RPBE stresses of the perfect crystal, for its lattice, in the DFT code (1 atoms): 4 s on 16 vCPUs (AMD EPYC).", "RPBE single point, with a search for lower electronic states, in the DFT code, 18 runs (127 to 151 atoms): 16 to 34 s each on one H100.", "r²SCAN single point, with a search for lower electronic states, in the DFT code, 2 runs (128 to 150 atoms): 265 to 811 s each on 16 vCPUs (AMD EPYC).", "r²SCAN relaxations of forms, paths and saddles in the DFT code, 7 runs (127 to 128 atoms): 433 to 1,752 s each on 8 vCPUs (Intel Xeon).", "PBEsol single point, with a search for lower electronic states, in the DFT code (128 atoms): 200 s on 16 vCPUs (AMD EPYC).", "RPBE single point, with a search for lower electronic states, in the DFT code (128 atoms): 136 s on 16 vCPUs (AMD EPYC)."]}